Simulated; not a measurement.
{"formula": "C20H14Cl6Hg3N4", "space_group": "P-1", "property": "electric field gradients and quadrupole couplings", "method": {"name": "r²SCAN+rVV10", "program": "dft", "known_error": "These runs use's own PAW data, which differ from the ground state's."}, "notes": ["The gradients are for atoms at rest. Vzz is the tensor's principal value of largest size. A coupling is the size of eQVzz/h, for the isotope's tabulated quadrupole moment Q (Stone, IAEA, INDC(NDS)-0833, 2021). A site's number counts its element's sites in the structure's order.", "Spin–orbit coupling is left out, which can move the gradients at and beside Hg. In our tests it moved some heavy elements' by next to nothing, and Bi's in Bi₂Se₃ by over half.", "Our tests had no ²H, and no ¹⁴N in a molecule. Where water or a CH₃, NH₃ or NH₄ group turns, a measured coupling is an average, and can be far smaller.", "The remaining notes are on the crystal's structure and ground state.", "The gap in r²SCAN+rVV10 is typically 20 to 30% too narrow, by our tests."], "caution": "Some of these results are doubtful; see the notes after them.", "values": {"sites": {"Hg1": {"Vzz_1e21_V_per_m2": -43.3, "asymmetry": 0.65, "Vzz_axis": "towards a neighbouring Cl", "isotope": "201Hg", "quadrupole_coupling_size_MHz": 405, "highest_NQR_line_MHz": 216}, "Hg2": {"Vzz_1e21_V_per_m2": -35.1, "asymmetry": 0.91, "Vzz_axis": "towards a neighbouring Cl", "isotope": "201Hg", "quadrupole_coupling_size_MHz": 329, "highest_NQR_line_MHz": 186}, "C1": {"Vzz_1e21_V_per_m2": 3.79, "asymmetry": 0.14}, "C2": {"Vzz_1e21_V_per_m2": 3.69, "asymmetry": 0.1}, "C3": {"Vzz_1e21_V_per_m2": 3.29, "asymmetry": 0.27}, "C4": {"Vzz_1e21_V_per_m2": 2.93, "asymmetry": 0.39}, "C5": {"Vzz_1e21_V_per_m2": 3.18, "asymmetry": 0.2}, "C6": {"Vzz_1e21_V_per_m2": 2.72, "asymmetry": 0.91}, "C7": {"Vzz_1e21_V_per_m2": 4.09, "asymmetry": 0.14}, "C8": {"Vzz_1e21_V_per_m2": 3.15, "asymmetry": 0.3}, "C9": {"Vzz_1e21_V_per_m2": 2.68, "asymmetry": 0.55}, "C10": {"Vzz_1e21_V_per_m2": 4.1, "asymmetry": 0.22}, "N1": {"Vzz_1e21_V_per_m2": -6.88, "asymmetry": 0.11, "isotope": "14N", "quadrupole_coupling_size_MHz": 3.4, "highest_NQR_line_MHz": 2.64}, "N2": {"Vzz_1e21_V_per_m2": -8.76, "asymmetry": 0.3, "isotope": "14N", "quadrupole_coupling_size_MHz": 4.33, "highest_NQR_line_MHz": 3.57}, "H1": {"Vzz_1e21_V_per_m2": 2.68, "asymmetry": 0.05, "isotope": "2H", "quadrupole_coupling_size_MHz": 0.185, "highest_NQR_line_MHz": 0.141}, "H2": {"Vzz_1e21_V_per_m2": 2.73, "asymmetry": 0.05, "isotope": "2H", "quadrupole_coupling_size_MHz": 0.188, "highest_NQR_line_MHz": 0.144}, "H3": {"Vzz_1e21_V_per_m2": 2.71, "asymmetry": 0.06, "isotope": "2H", "quadrupole_coupling_size_MHz": 0.187, "highest_NQR_line_MHz": 0.143}, "H4": {"Vzz_1e21_V_per_m2": 2.71, "asymmetry": 0.09, "isotope": "2H", "quadrupole_coupling_size_MHz": 0.187, "highest_NQR_line_MHz": 0.144}, "H5": {"Vzz_1e21_V_per_m2": 2.65, "asymmetry": 0.05, "isotope": "2H", "quadrupole_coupling_size_MHz": 0.183, "highest_NQR_line_MHz": 0.14}, "H6": {"Vzz_1e21_V_per_m2": 2.7, "asymmetry": 0.08, "isotope": "2H", "quadrupole_coupling_size_MHz": 0.187, "highest_NQR_line_MHz": 0.144}, "H7": {"Vzz_1e21_V_per_m2": 2.51, "asymmetry": 0.09, "isotope": "2H", "quadrupole_coupling_size_MHz": 0.173, "highest_NQR_line_MHz": 0.134}, "Cl1": {"Vzz_1e21_V_per_m2": 17.2, "asymmetry": 0.37, "isotope": "35Cl", "quadrupole_coupling_size_MHz": 33.9, "highest_NQR_line_MHz": 17.3}, "Cl2": {"Vzz_1e21_V_per_m2": 18.9, "asymmetry": 0.09, "isotope": "35Cl", "quadrupole_coupling_size_MHz": 37.3, "highest_NQR_line_MHz": 18.7}, "Cl3": {"Vzz_1e21_V_per_m2": 18.2, "asymmetry": 0.17, "isotope": "35Cl", "quadrupole_coupling_size_MHz": 36.0, "highest_NQR_line_MHz": 18.1}}}, "structure": {"cell": {"a": 7.413, "b": 8.23, "c": 10.598, "alpha": 97.63, "beta": 98.84, "gamma": 98.98}, "sites": [["Hg", "1a", 0, 0, 0], ["Hg", "2i", 0.36, 0.7739, 0.8744], ["C", "2i", 0.1381, 0.6106, 0.3119], ["C", "2i", 0.1503, 0.7403, 0.4161], ["C", "2i", 0.1893, 0.462, 0.334], ["C", "2i", 0.2123, 0.7203, 0.5409], ["C", "2i", 0.2543, 0.4372, 0.4609], ["C", "2i", 0.2663, 0.569, 0.5663], ["C", "2i", 0.3083, 0.2874, 0.4896], ["C", "2i", 0.3705, 0.2727, 0.6154], ["C", "2i", 0.3802, 0.4093, 0.7138], ["C", "2i", 0.4491, 0.3933, 0.8472], ["N", "2i", 0.329, 0.5513, 0.6895], ["N", "2i", 0.471, 0.5168, 0.9395], ["H", "2i", 0.0876, 0.6289, 0.2142], ["H", "2i", 0.1081, 0.856, 0.396], ["H", "2i", 0.179, 0.3614, 0.2545], ["H", "2i", 0.2193, 0.8189, 0.6214], ["H", "2i", 0.3011, 0.1864, 0.4108], ["H", "2i", 0.4147, 0.1604, 0.6418], ["H", "2i", 0.4809, 0.2727, 0.8657], ["Cl", "2i", 0.0931, 0.6779, 0.9651], ["Cl", "2i", 0.1194, 0.0487, 0.8094], ["Cl", "2i", 0.387, 0.038, 0.1702]], "relaxed_in": "r²SCAN+rVV10", "starting_structure": "a measured one from the Crystallography Open Database"}, "ground_state": {"method": "r²SCAN+rVV10", "program": "dft", "energy_above_hull_meV_per_atom": 275, "magnetic_order": "none"}, "notes_on_the_results": {"notes": ["We haven't compared a gradient at Hg1 and Hg2 with measurement, so the known error doesn't cover it.", "Where the asymmetry is near 1, Vzz's sign and axis say little."]}, "run_times": {"this_property": ["r²SCAN+rVV10 single point with electric field gradients (47 atoms, 72 k-points): 81 s on 4 vCPUs (Intel Xeon)."]}}